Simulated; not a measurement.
{"formula": "RbTi2Cl7", "space_group": "P2_1/m", "property": "magnetic ground state among collinear orders", "method": {"name": "r²SCAN+U+rVV10 (U = 1.4 eV on Ti)", "program": "dft", "known_error": "On oxides and halides with a U in our tests, it told rightly whether a magnet has a net moment or is an antiferromagnet in 158 of 184, missed measured ordered moments by 0.3 μB on average, and gave an order to 10 of 11 that really have none. Its competing phases and elements may have used any of our builds. Put on one zero, their energies agreed within 0.13 meV per atom in nine of ten, but about one magnetic run in fifty ended in another state."}, "notes": ["The moments are spins alone, and a site's is that within a sphere whose radius is about 0.4 of its atom's shortest bond.", "In our tests on five chlorides and bromides, the gap in r²SCAN with a U was up to 1.5 eV too narrow.", "A U can give moments to a compound with one d electron that really has none, as it does the metal SrVO₃, and VO₂, whose ions really pair."], "caution": "Some of these results are doubtful; see the notes after them.", "values": {"magnetic_order": "antiferromagnetic", "kind_of_order_is_decided_in_this_method": true, "net_moment_μB_per_formula_unit": 0.0, "site_moments_μB": {"Ti": [0.78, -0.78]}, "list_of_orders": [{"order": "the ground state's order (spins opposed in none of the Ti–Ti pairs at 3.26 Å, all at 3.57 Å, all at 5.71 Å and all at 6.00 Å)", "energy_meV_per_magnetic_atom": -6.9}, {"order": "spins opposed in none of the Ti–Ti pairs at 3.26 Å, all at 3.57 Å, none at 5.71 Å and all at 6.00 Å", "energy_meV_per_magnetic_atom": -6.9}, {"order": "spins opposed in none of the Ti–Ti pairs at 3.26 Å, all at 3.57 Å, none at 5.71 Å and none at 6.00 Å", "energy_meV_per_magnetic_atom": -6.8}, {"order": "spins opposed in none of the Ti–Ti pairs at 3.26 Å, all at 3.57 Å, all at 5.71 Å and none at 6.00 Å", "energy_meV_per_magnetic_atom": -6.8}, {"order": "spins opposed in all of the Ti–Ti pairs at 3.26 Å, all at 3.57 Å, none at 5.71 Å and none at 6.00 Å", "energy_meV_per_magnetic_atom": -6.5}, {"order": "parallel spins", "energy_meV_per_magnetic_atom": 0}]}, "structure": {"cell": {"a": 6.205, "b": 11.609, "c": 7.067, "beta": 90.71}, "sites": [["Rb", "2e", 0.0594, 0.25, 0.3655], ["Ti", "4f", 0.4032, 0.1094, 0.8525], ["Cl", "2e", 0.1005, 0.25, 0.8661], ["Cl", "2e", 0.5569, 0.25, 0.6259], ["Cl", "2e", 0.5566, 0.25, 0.0897], ["Cl", "4f", 0.2428, 0.4991, 0.6242], ["Cl", "4f", 0.2632, 0.4992, 0.1197]], "relaxed_in": "r²SCAN+U+rVV10 (U = 1.4 eV on Ti)", "starting_structure": "a guess, made by putting other elements into another crystal's structure, and relaxing or resizing it with learned potentials"}, "ground_state": {"method": "r²SCAN+U+rVV10", "program": "dft", "energy_above_hull_meV_per_atom": 0}, "notes_on_the_results": {"notes": ["By their coarse meshes of k-points, the list's energies can be several meV off.", "Spins are parallel out to 3.26 Å, and opposed in all of the Ti–Ti pairs at 3.49 Å. The spins form alternating (101) layers, 2.4 Å apart.", "This is the lowest state found from 18 collinear starts. The list's distances and energies, per Ti, are from rougher runs with fewer k-points, on the structure relaxed from parallel spins. With the two compared states relaxed and with the full k-points, this state lies 10.9 meV per Ti below parallel spins. The list leaves out further states, from −6.4 up.", "The electrons with a U may settle in several states, and this is the lowest that a search found in this cell."]}}